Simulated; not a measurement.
{"formula": "Rb3PmAc2Se6", "space_group": "C2/m", "property": "refractive index and optical absorption", "method": {"name": "r²SCAN+rVV10 by independent particles, moved to HSE06's gap, without excitons, local fields, phonons or spin–orbit coupling", "program": "our DFT code", "known_error": "We have no test with 4f electrons held in the core, and in our tests on 54 other crystals with direct gaps over 1.2 eV, it missed the refractive index measured below the gap by 3% on average."}, "notes": ["The 4f electrons of Pm are held in the core, so every transition from or to them is missing, and the real crystal can absorb light below these onsets.", "Spin–orbit coupling, which is left out, may lower the onsets.", "The onsets share the error of HSE06's gap. In our tests on six semiconductors with 4f electrons in the core, HSE06's gap was narrower than the measured one, mostly an edge of absorption, by 0.35 eV on average and by up to 0.6.", "Coordinates of k are in the reciprocal axes of the conventional cell.", "The remaining notes are on the crystal's structure and ground state.", "Pm is calculated as trivalent, with its 4f electrons held in the core, so their moment and levels are left out. Its PAW file is pslibrary's, regenerated with an added f projector that was set by agreement with VASP.", "The gap in r²SCAN+rVV10 is usually too narrow, but the 4f levels that are left out, above all Pr's and Tb's, can really lie inside a wide gap, and make the real one narrower still."], "structure": {"cell": {"a": 7.775, "b": 13.467, "c": 8.324, "beta": 108.17}, "sites": [["Rb", "2a", 0, 0, 0], ["Rb", "4g", 0, 0.3318, 0], ["Pm", "2d", 0, 0.5, 0.5], ["Ac", "4h", 0, 0.1665, 0.5], ["Se", "4i", 0.2491, 0, 0.708], ["Se", "8j", 0.2295, 0.3398, 0.7078]], "relaxed_in": "r²SCAN+rVV10", "starting_structure": "a calculated one from the Alexandria database"}, "values": {"refractive_index_at_long_wavelengths": 2.19, "electronic_permittivity": 4.8, "refractive_index_at_589_nm": 2.32, "refractive_index_at_589_nm_by_polarisation": {"perpendicular to the ab plane": 2.23, "along b": 2.36, "along a": 2.36}, "birefringence_at_long_wavelengths": 0.102, "birefringence_at_589_nm": 0.135, "abbe_number": 12, "onset_of_direct_absorption_at_1_per_μm_eV": 3.38, "onset_above_band_gap_eV": 0.3, "onset_of_direct_absorption_at_10_per_μm_eV": 3.53, "direct_absorption_at_589_nm_per_μm": 0, "efficiency_of_an_ideal_solar_cell_0.5_μm_thick_by_direct_absorption_percent": 1.7}, "ground_state": {"method": "r²SCAN+rVV10", "program": "our DFT code", "energy_above_hull_meV_per_atom": 6, "magnetic_order_without_4f_moments": "none"}, "notes_on_the_results": {"notes": ["Every transition is moved up by 0.50 eV, which makes the least direct gap 3.30 eV, as in HSE06. The band gap in HSE06 is 3.08 eV, and without phonons nothing is absorbed between the two.", "The transition across r²SCAN+rVV10's least direct gap, at the zone-boundary point k = (0, 1, 0), is weak: its Kane energy 2|p|²/m is 0.02 eV, as a mean over polarisations. That is summed over the 2 transitions within about 0.03 eV of the lowest. The first transition at that point whose mean Kane energy is 1 eV or more lies 0.10 eV higher.", "The polarisations' onsets lie close together: their spread, from where one reaches 1 per μm to where all do, is 0.07 eV.", "Up to 10 eV, the mean ε₂, smoothed by 0.1 eV, has peaks of 5.8 at 4.3 eV and 7.1 at 6.6 eV.", "Sunlight (AM1.5G) offers 1.4 mA/cm² above the band gap of 3.08 eV, of which a film 500 nm thick on a mirror, with no reflection at its front, absorbs 0.7 by direct transitions. With only the radiative loss of a perfect absorber with that gap, a film's efficiency would be 1.7%."]}, "run_times": {"this_property": ["Our DFT code, HSE06 single point with band energies (12 atoms, 3×3×3 k-mesh, bands at 6 k-points): 4.5 min on 32 vCPUs (Intel Xeon).", "Our DFT code, r²SCAN+rVV10 single point with independent-particle optics, 2 runs (12 atoms, 45 k-points): 94 s (1 k-point for the optics, 58 empty bands) and 22 min (100 empty bands, k·p interpolation between the k-points) on 4 vCPUs (Intel Xeon).", "Together these used 4.0 vCPU-hours."]}}